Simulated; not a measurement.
{"formula": "Ba3Fe2IrO9", "space_group": "P6_3mc", "property": "magnetic ordering temperature, exchange couplings and magnons", "method": {"name": "r²SCAN linear response, with a classical Monte Carlo", "program": "The DFT code and UppASD 6.0.2"}, "notes": ["The spins are turned slightly, with all the electrons free to relax, and the energy is mapped on E = −Σ J e·e over pairs of unit vectors, so a positive J favours parallel spins.", "The response leaves out the U with which the crystal was relaxed.", "The Curie–Weiss temperature is much rougher than an ordering temperature, and can have the wrong sign where couplings compete.", "A coupling's neighbours are the number of such pairs that an atom of its first site has, on average.", "An element's sites are numbered as they come in the structure.", "The values leave out spin–orbit coupling.", "The remaining notes are on the crystal's structure and ground state.", "The magnetic orders were compared without spin–orbit coupling, which is strong on Ir, and can change which is lowest.", "r²SCAN+U can choose the wrong magnetic order, or give one to a crystal that really has none."], "caution": "Some of these results are doubtful; see the notes after them.", "values": {"curie_temperature_K": 384, "mean_field_temperature_K": 867, "curie_weiss_temperature_K": -933, "model_keeps_the_order": true, "magnon_bandwidth_meV": 120, "spin_wave_stiffness_meV_Å2": 459, "exchange_stiffness_pJ_per_m": 2.7, "mean_spins_with_what_they_induce_μB": {"Fe1": 4.67, "Fe2": 4.53, "Ir": 2.85}, "chief_couplings": [{"pair": "Fe2–Ir", "distance_Å": 2.79, "neighbours": 1, "spins": "opposed", "J_meV": -51.5}, {"pair": "Fe2–Ir", "distance_Å": 5.43, "neighbours": 3, "spins": "opposed", "J_meV": -9.3}, {"pair": "Fe1–Fe2", "distance_Å": 3.84, "neighbours": 3, "spins": "opposed", "J_meV": -74.2}, {"pair": "Fe1–Ir", "distance_Å": 4.09, "neighbours": 3, "spins": "parallel", "J_meV": -3.0}, {"pair": "Fe1–Ir", "distance_Å": 5.76, "neighbours": 3, "spins": "parallel", "J_meV": -2.4}, {"pair": "Ir–Ir", "distance_Å": 5.76, "neighbours": 6, "spins": "parallel", "J_meV": -4.9}]}, "structure": {"cell": {"a": 5.755, "c": 14.17}, "sites": [["Ba", "2a", 0, 0, 0], ["Ba", "2b", "1/3", "2/3", 0.1571], ["Ba", "2b", "1/3", "2/3", 0.8401], ["Fe", "2a", 0, 0, 0.2402], ["Fe", "2b", "1/3", "2/3", 0.605], ["Ir", "2b", "1/3", "2/3", 0.4084], ["O", "6c", 0.1714, 0.8286, 0.333], ["O", "6c", 0.1654, 0.8346, 0.6691], ["O", "6c", 0.4845, 0.5155, 0.4947]], "relaxed_in": "r²SCAN+U (U = 2.5 eV on Fe)", "starting_structure": "a guess, made by putting other elements into another crystal's structure, and relaxing or resizing it with learned potentials"}, "ground_state": {"method": "r²SCAN+U", "program": "dft", "energy_above_hull_meV_per_atom": 0, "magnetic_order": "ferrimagnetic"}, "notes_on_the_results": {"notes": ["In this calculation it is an insulator. The moments on O1 (0.31 μB) and O3 (0.11 μB) count as induced, and not as spins. Induced moments are by Hirshfeld's partitioning.", "All of one atom's couplings add up to: Fe1 +204, Fe2 +290, Ir +28.5 meV. In such a sum each counts as positive where it favours this order. The model fades them out between 7 and 14 Å, and each sum is of the faded ones, though the chief couplings are given whole. In the model, parallel spins lie 198 meV per spin above this order, with the structure held.", "In the model this order is stable against every small turn, so no spiral, canting or other order lies lower.", "Near its ordering temperature its more weakly coupled spins have lost most of their order, which loosens the ties among the rest. So that temperature is from a second Monte Carlo, on a larger sample that is shaped for the stiffness left there. It is only an estimate, and may be the temperature at which the order spreads across one of that sample's layers. In a ferrimagnet the Curie–Weiss temperature describes only the susceptibility far above the transition, and says little about the transition itself.", "The magnons are from linear spin-wave theory without anisotropy. Their stiffness is the geometric mean of three principal values that run from 260 to 610 meV Å².", "The response is on a k-mesh of 108 points, with a smearing of 0.05 eV.", "Moments on 4d and 5d elements, here Ir, often shrink when they're turned far, which this model leaves out.", "With the same couplings, quantum spins that all had one S would have mean-field and Curie–Weiss temperatures (S + 1)/S times as large as these classical ones. But the model's moments differ in size, and if the real spins do too, no such factor holds.", "For Cr, Mn, Fe and Ni, r²SCAN's couplings are usually too strong (judging by Alaei et al., arXiv:2504.15764). Classical spins order too low, which partly hides that in the temperature.", "The remaining notes are on the crystal's structure and ground state.", "The crystal has moments on Ir, which has no U, and in our tests on such compounds the gap in r²SCAN+U was typically a third of HSE06's."]}, "run_times": {"this_property": ["r²SCAN single point (30 atoms, 50 k-points, spin-polarised, light settings): 39 s on 4 vCPUs (AMD EPYC).", "r²SCAN single point with exchange couplings (30 atoms, 108 k-points, spin-polarised): 8.1 min on 16 vCPUs (Intel Xeon).", "UppASD, classical Heisenberg Monte Carlo temperature scan with the model's ground state and spin waves (6 spins and 510 couplings per cell, supercells of some thousands of spins): 3.0 min on 2 vCPUs (AMD EPYC).", "UppASD, classical Heisenberg Monte Carlo temperature scan on a larger sample (a supercell of some tens of thousands of spins): 11 min on 4 vCPUs (AMD EPYC).", "Together these used 3.0 vCPU-hours."]}}